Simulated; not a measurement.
{"series": "Ions by the loss of F from SiF2BrX, in the gas", "what_changes": "the ligand X", "about": "These values are gathered from the members' own records, and the series may have further members that aren't given here. A pair of members is compared in the methods that have both. The methods disagree on it if two put it in opposite orders, each by more than any stated margin, and it's otherwise too close to tell if one is within that margin. Signs are counted likewise. A percentage is null where the mean size is within the margin. Agreement between methods doesn't show that they're right.", "quantities": [{"quantity": "the threshold at 0 K of dissociative attachment, with the electron on what is lost, in eV", "methods_and_checks": ["A threshold is the least energy that an electron has to bring for the parts at rest, with no barrier or resonance calculated, and a negative one means that the step gives out energy. Single points in PySCF, in a triple-zeta basis with diffuse functions (quadruple zeta for CCSD(T)), on ωB97X-D3(BJ) structures, with a shared spin–orbit shift and, unless the value is vertical, zero-point energy. A member may never have been made. Each ion has the lowest form that any start reached. Other isomers weren't searched for, and may lie lower. Thresholds of attachment aren't checked against measurements."], "members": [{"member": "e⁻ + SiHF2Br → SiHFBr + F⁻ (X = H)", "ωB97M-V": 3.44, "PBE0-D3(BJ)": 3.26, "r²SCAN-D4": 3.3, "B2GP-PLYP-D3(BJ)": 3.34, "CCSD(T)": 3.47}, {"member": "e⁻ + SiF2ClBr → SiFClBr + F⁻ (X = Cl)", "ωB97M-V": 3.37, "PBE0-D3(BJ)": 3.19, "r²SCAN-D4": 3.23, "B2GP-PLYP-D3(BJ)": 3.26, "CCSD(T)": 3.41}, {"member": "e⁻ + SiF2BrI → SiFBrI + F⁻ (X = I)", "ωB97M-V": 3.22, "PBE0-D3(BJ)": 3.03, "r²SCAN-D4": 3.07, "B2GP-PLYP-D3(BJ)": 3.1, "CCSD(T)": 3.25}], "agreement": {"margin": 0.05, "all methods": {"on_each_member's_sign": {"agree": 3, "disagree": 0}, "on_each_pair's_order": {"agree": 3, "disagree": 0}}, "PBE0-D3(BJ) against ωB97M-V": {"on_each_member's_sign": {"agree": 3, "disagree": 0}, "on_each_pair's_order": {"agree": 3, "disagree": 0}, "mean_difference": -0.183, "mean_absolute_difference_as_percent_of_the_mean_size": 5.5, "mean_absolute_difference_in_changes_between_members_as_percent_of_their_mean_size": 4.5}, "r²SCAN-D4 against ωB97M-V": {"on_each_member's_sign": {"agree": 3, "disagree": 0}, "on_each_pair's_order": {"agree": 3, "disagree": 0}, "mean_difference": -0.143, "mean_absolute_difference_as_percent_of_the_mean_size": 4.3, "mean_absolute_difference_in_changes_between_members_as_percent_of_their_mean_size": 4.5}, "B2GP-PLYP-D3(BJ) against ωB97M-V": {"on_each_member's_sign": {"agree": 3, "disagree": 0}, "on_each_pair's_order": {"agree": 3, "disagree": 0}, "mean_difference": -0.11, "mean_absolute_difference_as_percent_of_the_mean_size": 3.3, "mean_absolute_difference_in_changes_between_members_as_percent_of_their_mean_size": 9.1}, "CCSD(T) against ωB97M-V": {"on_each_member's_sign": {"agree": 3, "disagree": 0}, "on_each_pair's_order": {"agree": 3, "disagree": 0}, "mean_difference": 0.0333, "mean_absolute_difference_as_percent_of_the_mean_size": 1.0, "mean_absolute_difference_in_changes_between_members_as_percent_of_their_mean_size": 4.5}}}, {"quantity": "the threshold at 0 K of dissociative ionisation, in eV", "methods_and_checks": ["A threshold is the least energy that an electron has to bring for the parts at rest, with no barrier or resonance calculated, and a negative one means that the step gives out energy. Single points in PySCF, in a triple-zeta basis with diffuse functions (quadruple zeta for CCSD(T)), on ωB97X-D3(BJ) structures, with a shared spin–orbit shift and, unless the value is vertical, zero-point energy. A member may never have been made. Each ion has the lowest form that any start reached. Other isomers weren't searched for, and may lie lower. The check that follows covers only the members that are marked as within it. On 16 measured thresholds of dissociative ionisation (of halomethanes, three hydrides and three carbonyls), ωB97M-V is off by a mean of 0.25 eV (2.1%), which passes the limit of 3% that was set beforehand, as do its trends."], "members": [{"member": "e⁻ + SiHF2Br → SiHFBr⁺ + F + 2 e⁻ (X = H)", "ωB97M-V": 14.59, "PBE0-D3(BJ)": 14.51, "r²SCAN-D4": 14.65, "B2GP-PLYP-D3(BJ)": 14.58, "CCSD(T)": 14.7}, {"member": "e⁻ + SiF2ClBr → SiFClBr⁺ + F + 2 e⁻ (X = Cl)", "ωB97M-V": 14.64, "PBE0-D3(BJ)": 14.53, "r²SCAN-D4": 14.67, "B2GP-PLYP-D3(BJ)": 14.62, "CCSD(T)": 14.75}, {"member": "e⁻ + SiF2BrI → SiFBrI⁺ + F + 2 e⁻ (X = I)", "ωB97M-V": 14.22, "PBE0-D3(BJ)": 14.07, "r²SCAN-D4": 14.2, "B2GP-PLYP-D3(BJ)": 14.14, "CCSD(T)": 14.27}], "agreement": {"margin": 0.05, "all methods": {"on_each_member's_sign": {"agree": 3, "disagree": 0}, "on_each_pair's_order": {"agree": 2, "disagree": 0, "too_close_to_tell": 1}}, "PBE0-D3(BJ) against ωB97M-V": {"on_each_member's_sign": {"agree": 3, "disagree": 0}, "on_each_pair's_order": {"agree": 2, "disagree": 0, "too_close_to_tell": 1}, "mean_difference": -0.113, "mean_absolute_difference_as_percent_of_the_mean_size": 0.8, "mean_absolute_difference_in_changes_between_members_as_percent_of_their_mean_size": 16.7}, "r²SCAN-D4 against ωB97M-V": {"on_each_member's_sign": {"agree": 3, "disagree": 0}, "on_each_pair's_order": {"agree": 2, "disagree": 0, "too_close_to_tell": 1}, "mean_difference": 0.0233, "mean_absolute_difference_as_percent_of_the_mean_size": 0.3, "mean_absolute_difference_in_changes_between_members_as_percent_of_their_mean_size": 19.0}, "B2GP-PLYP-D3(BJ) against ωB97M-V": {"on_each_member's_sign": {"agree": 3, "disagree": 0}, "on_each_pair's_order": {"agree": 2, "disagree": 0, "too_close_to_tell": 1}, "mean_difference": -0.0367, "mean_absolute_difference_as_percent_of_the_mean_size": 0.3, "mean_absolute_difference_in_changes_between_members_as_percent_of_their_mean_size": 16.7}, "CCSD(T) against ωB97M-V": {"on_each_member's_sign": {"agree": 3, "disagree": 0}, "on_each_pair's_order": {"agree": 2, "disagree": 0, "too_close_to_tell": 1}, "mean_difference": 0.09, "mean_absolute_difference_as_percent_of_the_mean_size": 0.6, "mean_absolute_difference_in_changes_between_members_as_percent_of_their_mean_size": 14.3}}}, {"quantity": "the threshold at 0 K of dissociative attachment, with the electron on what remains, in eV", "methods_and_checks": ["A threshold is the least energy that an electron has to bring for the parts at rest, with no barrier or resonance calculated, and a negative one means that the step gives out energy. Single points in PySCF, in a triple-zeta basis with diffuse functions (quadruple zeta for CCSD(T)), on ωB97X-D3(BJ) structures, with a shared spin–orbit shift and, unless the value is vertical, zero-point energy. A member may never have been made. Each ion has the lowest form that any start reached. Other isomers weren't searched for, and may lie lower. Thresholds of attachment aren't checked against measurements."], "members": [{"member": "e⁻ + SiHF2Br → SiHFBr⁻ + F (X = H)", "ωB97M-V": 4.47, "PBE0-D3(BJ)": 4.39, "r²SCAN-D4": 4.59, "B2GP-PLYP-D3(BJ)": 4.59, "CCSD(T)": 4.6}, {"member": "e⁻ + SiF2ClBr → SiFClBr⁻ + F (X = Cl)", "ωB97M-V": 3.7, "PBE0-D3(BJ)": 3.64, "r²SCAN-D4": 3.85, "B2GP-PLYP-D3(BJ)": 3.8, "CCSD(T)": 3.86}, {"member": "e⁻ + SiF2BrI → SiFBrI⁻ + F (X = I)", "ωB97M-V": 3.39, "PBE0-D3(BJ)": 3.32, "r²SCAN-D4": 3.52, "B2GP-PLYP-D3(BJ)": 3.48, "CCSD(T)": 3.54}], "agreement": {"margin": 0.05, "all methods": {"on_each_member's_sign": {"agree": 3, "disagree": 0}, "on_each_pair's_order": {"agree": 3, "disagree": 0}}, "PBE0-D3(BJ) against ωB97M-V": {"on_each_member's_sign": {"agree": 3, "disagree": 0}, "on_each_pair's_order": {"agree": 3, "disagree": 0}, "mean_difference": -0.07, "mean_absolute_difference_as_percent_of_the_mean_size": 1.8, "mean_absolute_difference_in_changes_between_members_as_percent_of_their_mean_size": 1.9}, "r²SCAN-D4 against ωB97M-V": {"on_each_member's_sign": {"agree": 3, "disagree": 0}, "on_each_pair's_order": {"agree": 3, "disagree": 0}, "mean_difference": 0.133, "mean_absolute_difference_as_percent_of_the_mean_size": 3.5, "mean_absolute_difference_in_changes_between_members_as_percent_of_their_mean_size": 2.8}, "B2GP-PLYP-D3(BJ) against ωB97M-V": {"on_each_member's_sign": {"agree": 3, "disagree": 0}, "on_each_pair's_order": {"agree": 3, "disagree": 0}, "mean_difference": 0.103, "mean_absolute_difference_as_percent_of_the_mean_size": 2.7, "mean_absolute_difference_in_changes_between_members_as_percent_of_their_mean_size": 2.8}, "CCSD(T) against ωB97M-V": {"on_each_member's_sign": {"agree": 3, "disagree": 0}, "on_each_pair's_order": {"agree": 3, "disagree": 0}, "mean_difference": 0.147, "mean_absolute_difference_as_percent_of_the_mean_size": 3.8, "mean_absolute_difference_in_changes_between_members_as_percent_of_their_mean_size": 2.8}}}]}